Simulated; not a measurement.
{"series": "Core levels after adsorption of the C2 hydrocarbons on bare Mo(110)", "what_changes": "the order of the C–C bond", "about": "These values are gathered from the members' own records, and the series may have further members that aren't given here. A pair of members is compared in the methods that have both. The methods disagree on it if two put it in opposite orders, each by more than any stated margin, and it's otherwise too close to tell if one is within that margin. Signs are counted likewise. A percentage is null where the mean size is within the margin. Agreement between methods doesn't show that they're right.", "quantities": [{"quantity": "C 1s binding energy from the Fermi level, in eV", "methods_and_checks": ["Plane-wave PAW DFT in VASP 6.6.1, as the difference of total energies with and without a core hole, corrected on a surface for the hole's periodic images. Each functional takes the same structure, which r²SCAN+rVV10 in our DFT code relaxed, mostly from a learned potential's proposal. Each element's binding energies are tied to one measured line, so the functionals' agreement on their size shows little, and it's their changes between members that test them. The runs have a frozen core, and on our test molecules r²SCAN's 2p shifts of Al, Si, P and S were on average 6 to 7% larger than all-electron PySCF's, by up to 0.6 eV, and some metals' were off by as large a share or more. A small shift whose initial- and final-state parts nearly cancel can be off by a larger one. A member with unlike atoms of an element gives the sort that its note names. Unless the quantity names an element, that atom can be of another element from one member to the next, as the one that binds comes first. Outside metals each face has its own zero, its vacuum level, so a change of binding energy between faces includes that of their potentials, and spectra wouldn't show it as it stands. Members can differ in their site and coverage, and their own records have the known errors."], "members": [{"member": "C2H4", "note": "1s of C in C2H4, bonded to 2 H and C, and to 3 Mo of the surface", "r²SCAN": 284.31, "RPBE": 284.38, "PBEsol": 284.47}, {"member": "C2H2", "note": "1s of C in C2H2, bonded to H and C, and to 3 Mo of the surface", "r²SCAN": 283.54, "RPBE": 283.62, "PBEsol": 283.77}], "agreement": {"margin": 0.1, "all methods": {"on_each_member's_sign": {"agree": 2, "disagree": 0}, "on_each_pair's_order": {"agree": 1, "disagree": 0}}, "RPBE against r²SCAN": {"on_each_member's_sign": {"agree": 2, "disagree": 0}, "on_each_pair's_order": {"agree": 1, "disagree": 0}, "mean_difference": 0.075, "mean_absolute_difference_as_percent_of_the_mean_size": 0.0, "mean_absolute_difference_in_changes_between_members_as_percent_of_their_mean_size": 1.3}, "PBEsol against r²SCAN": {"on_each_member's_sign": {"agree": 2, "disagree": 0}, "on_each_pair's_order": {"agree": 1, "disagree": 0}, "mean_difference": 0.195, "mean_absolute_difference_as_percent_of_the_mean_size": 0.1, "mean_absolute_difference_in_changes_between_members_as_percent_of_their_mean_size": 9.1}}}, {"quantity": "shift of the named atom's line from the free molecule's, in eV", "methods_and_checks": ["Plane-wave PAW DFT in VASP 6.6.1, as the difference of total energies with and without a core hole, corrected on a surface for the hole's periodic images. Each functional takes the same structure, which r²SCAN+rVV10 in our DFT code relaxed, mostly from a learned potential's proposal. Each element's binding energies are tied to one measured line, so the functionals' agreement on their size shows little, and it's their changes between members that test them. The runs have a frozen core, and on our test molecules r²SCAN's 2p shifts of Al, Si, P and S were on average 6 to 7% larger than all-electron PySCF's, by up to 0.6 eV, and some metals' were off by as large a share or more. A small shift whose initial- and final-state parts nearly cancel can be off by a larger one. A member with unlike atoms of an element gives the sort that its note names. Unless the quantity names an element, that atom can be of another element from one member to the next, as the one that binds comes first. Outside metals each face has its own zero, its vacuum level, so a change of binding energy between faces includes that of their potentials, and spectra wouldn't show it as it stands. Members can differ in their site and coverage, and their own records have the known errors."], "members": [{"member": "C2H4", "note": "1s of C in C2H4, bonded to 2 H and C, and to 3 Mo of the surface; counted from free C2H4's C bonded to 2 H and C", "r²SCAN": -1.89, "RPBE": -1.98, "PBEsol": -1.71}, {"member": "C2H2", "note": "1s of C in C2H2, bonded to H and C, and to 3 Mo of the surface; counted from free C2H2's C bonded to H and C", "r²SCAN": -3.19, "RPBE": -3.23, "PBEsol": -2.96}], "agreement": {"margin": 0.1, "all methods": {"on_each_member's_sign": {"agree": 2, "disagree": 0}, "on_each_pair's_order": {"agree": 1, "disagree": 0}}, "RPBE against r²SCAN": {"on_each_member's_sign": {"agree": 2, "disagree": 0}, "on_each_pair's_order": {"agree": 1, "disagree": 0}, "mean_difference": -0.065, "mean_absolute_difference_as_percent_of_the_mean_size": 2.6, "mean_absolute_difference_in_changes_between_members_as_percent_of_their_mean_size": 3.8}, "PBEsol against r²SCAN": {"on_each_member's_sign": {"agree": 2, "disagree": 0}, "on_each_pair's_order": {"agree": 1, "disagree": 0}, "mean_difference": 0.205, "mean_absolute_difference_as_percent_of_the_mean_size": 8.1, "mean_absolute_difference_in_changes_between_members_as_percent_of_their_mean_size": 3.8}}}, {"quantity": "shift from the substrate's own line, of a surface atom that the species has changed, in eV", "methods_and_checks": ["Plane-wave PAW DFT in VASP 6.6.1, as the difference of total energies with and without a core hole, corrected on a surface for the hole's periodic images. Each functional takes the same structure, which r²SCAN+rVV10 in our DFT code relaxed, mostly from a learned potential's proposal. Each element's binding energies are tied to one measured line, so the functionals' agreement on their size shows little, and it's their changes between members that test them. The runs have a frozen core, and on our test molecules r²SCAN's 2p shifts of Al, Si, P and S were on average 6 to 7% larger than all-electron PySCF's, by up to 0.6 eV, and some metals' were off by as large a share or more. A small shift whose initial- and final-state parts nearly cancel can be off by a larger one. A member with unlike atoms of an element gives the sort that its note names. Unless the quantity names an element, that atom can be of another element from one member to the next, as the one that binds comes first. Outside metals each face has its own zero, its vacuum level, so a change of binding energy between faces includes that of their potentials, and spectra wouldn't show it as it stands. Members can differ in their site and coverage, and their own records have the known errors."], "members": [{"member": "C2H4", "note": "3d5/2 of surface Mo bonded to 10 Mo, and to 2 C of the species", "r²SCAN": -0.07, "RPBE": -0.09, "PBEsol": -0.1}, {"member": "C2H2", "note": "3d5/2 of surface Mo bonded to 10 Mo, and to C of the species", "r²SCAN": -0.1, "RPBE": -0.12, "PBEsol": -0.13}], "agreement": {"margin": 0.1, "all methods": {"on_each_member's_sign": {"agree": 0, "disagree": 0, "too_close_to_tell": 2}, "on_each_pair's_order": {"agree": 0, "disagree": 0, "too_close_to_tell": 1}}, "RPBE against r²SCAN": {"on_each_member's_sign": {"agree": 0, "disagree": 0, "too_close_to_tell": 2}, "on_each_pair's_order": {"agree": 0, "disagree": 0, "too_close_to_tell": 1}, "mean_difference": -0.02, "mean_absolute_difference_as_percent_of_the_mean_size": null, "mean_absolute_difference_in_changes_between_members_as_percent_of_their_mean_size": null}, "PBEsol against r²SCAN": {"on_each_member's_sign": {"agree": 0, "disagree": 0, "too_close_to_tell": 2}, "on_each_pair's_order": {"agree": 0, "disagree": 0, "too_close_to_tell": 1}, "mean_difference": -0.03, "mean_absolute_difference_as_percent_of_the_mean_size": null, "mean_absolute_difference_in_changes_between_members_as_percent_of_their_mean_size": null}}}]}